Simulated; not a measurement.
{"formula": "Pa2U2Se7", "space_group": "Imm2", "property": "Bader charges", "method": {"name": "r²SCAN, with Bader's analysis of the density", "program": "our DFT code", "known_error": "In our tests on over 100 crystals, our DFT code's and VASP's mean charges of an element differed by 0.01 e in the median, and by about 0.3 e at most, in perchlorates, where our DFT code's match a calculation with all the electrons."}, "notes": ["Sites are numbered by element in the order of the structure's list, and are given only where an element's atoms differ by 0.05 e or more.", "A Bader charge is not an oxidation state: in a salt it's usually smaller, and in an alloy it also counts how the atoms share the space.", "Our own script averages the atoms' charges, and gives any maximum of the density on a bond between two like atoms of a non-metal or metalloid to those atoms.", "Electrons between the atoms, as in an electride, count as an atom's unless the density has a maximum there.", "The values leave out spin–orbit coupling.", "The remaining notes are on the crystal's structure and ground state.", "Few compounds of Pa have been made, so a missing competing phase is likelier than usual.", "A partly filled 5f shell has several states in r²SCAN, and a calculation can end in one that is up to 0.1 eV per atom above the lowest, with another gap and another ranking of the magnetic orders.", "The ground state's moments on protactinium and uranium are the spins alone, without the orbital moments that spin–orbit coupling brings. The real moments on protactinium and uranium, and their order, may be quite different, or they may vanish.", "r²SCAN puts the filled 5f levels of protactinium and uranium too high and the empty ones too low, which can close a gap.", "r²SCAN can give a metal moments that are too large, or that the real one lacks, and can choose the wrong order."], "values": {"mean_charges_e": {"Pa": 2.07, "U": 1.81, "Se": -1.11}, "charges_of_unlike_sites_e": {"Se1": -1.08, "Se2": -1.16, "Se3": -1.04, "Se4": -1.15}, "mean_basin_volumes_Å3": {"Pa": 20.7, "U": 21.8, "Se": 27.6}}, "structure": {"cell": {"a": 4.051, "b": 15.06, "c": 9.113}, "sites": [["Pa", "4d", 0, 0.243, 0], ["U", "2a", 0, 0, 0.2354], ["U", "2b", 0, 0.5, 0.191], ["Se", "2a", 0, 0, 0.9207], ["Se", "4d", 0, 0.1115, 0.514], ["Se", "4d", 0, 0.3166, 0.2998], ["Se", "4d", 0, 0.3575, 0.6859]], "relaxed_in": "r²SCAN", "starting_structure": "a calculated one from the Open Quantum Materials Database"}, "ground_state": {"method": "r²SCAN", "program": "our DFT code", "energy_above_hull_meV_per_atom": 14, "magnetic_order": "antiferromagnetic"}, "notes_on_the_results": {"notes": ["The remaining notes are on the crystal's structure and ground state.", "Spin–orbit coupling takes the ground state's density of states at the Fermi level from 0.23 to 0.30 per eV per atom."]}, "run_times": {"this_property": ["Our DFT code, r²SCAN single point with Bader charges (22 atoms, 288 k-points, spin-polarised): 34 min on 16 vCPUs (Intel Xeon)."]}}